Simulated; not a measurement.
{"formula": "Ba3Ga2Sn2", "space_group": "Immm", "property": "plasma frequency and Fermi velocity", "method": {"name": "r²SCAN", "program": "The DFT code and BoltzTraP2 26.3.1", "known_error": "In our tests on 28 metals, its plasma frequencies missed the measured ones by 13% in the median and were mostly too high, most of all in the magnets Fe and FeSn, at 1.7 and 2.6 times the measured."}, "notes": ["BoltzTraP2 interpolated the bands from 420 irreducible k-points. The sums over the Fermi surface are at 300 K, without spin–orbit coupling. The plasma frequency is Drude's, unscreened. All electrons are taken to have one mean free path λ, which isn't calculated. Correlations that make electrons heavier are left out."], "values": {"plasma_frequency_eV": 2.06, "rms_fermi_velocity_1e5_m_per_s": 4.3, "resistivity_times_mean_free_path_1e-16_ohm_m2": 51.1, "lowest_plasma_frequency_eV": 0.83, "highest_plasma_frequency_eV": 2.72, "resistivity_times_mean_free_path_along_best_axis_1e-16_ohm_m2": 30.2, "resistivity_times_mean_free_path_along_worst_axis_1e-16_ohm_m2": 287}, "structure": {"cell": {"a": 4.589, "b": 5.233, "c": 20.466}, "sites": [["Ba", "2a", 0, 0, 0], ["Ba", "4j", 0.5, 0, 0.1804], ["Ga", "4i", 0, 0, 0.4404], ["Sn", "4j", 0.5, 0, 0.3654]], "relaxed_in": "r²SCAN", "starting_structure": "a calculated one, made by putting other elements into a structure from the Materials Project or the Crystallography Open Database and relaxing it with the learned potential PET-OMat"}, "ground_state": {"method": "r²SCAN", "program": "dft", "energy_above_hull_meV_per_atom": 0, "magnetic_order": "none"}, "notes_on_the_results": {"notes": ["The plasma frequency is 2.72 eV along a, 2.16 along b and 0.83 along c, with a root mean square of 2.06. On their own k-mesh, these sums have 0.31 states per eV and atom at the Fermi level.", "The resistivity times λ is 30.2 × 10⁻¹⁶ Ω m² along a, 45.2 along b and 287 along c, with a harmonic mean of 51.1."]}, "run_times": {"this_property": ["r²SCAN single point with band energies (7 atoms, 240 k-points, bands at 62 k-points): 21 s on 4 vCPUs (AMD EPYC).", "r²SCAN single point with band energies, 4 runs (7 atoms, 240 k-points): from 11 s (bands at 192 k-points) to 18 s (bands at 320 k-points) on 16 vCPUs (AMD EPYC), summing to 60 s.", "BoltzTraP2, band interpolation and Boltzmann transport, 3 runs (7 atoms, 3 bands): from 2 s (62 irreducible k-points) to 3 s (420 irreducible k-points) on 4 vCPUs (AMD EPYC), summing to 8 s.", "Together these used 18 vCPU-minutes."]}}